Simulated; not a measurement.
{"formula": "Li4Co3OF11", "space_group": "P1", "property": "magnetic ground state among collinear orders", "method": {"name": "r²SCAN+U (U = 2.3 eV on Co)", "program": "dft", "known_error": "On oxides and halides with a U in our tests, it told rightly whether a magnet has a net moment or is an antiferromagnet in 158 of 184, missed measured ordered moments by 0.3 μB on average, and gave an order to 10 of 11 that really have none. Its competing phases and elements may have used any of our builds. Put on one zero, their energies agreed within 0.13 meV per atom in nine of ten, but about one magnetic run in fifty ended in another state."}, "notes": ["The moments are spins alone, and a site's is that within a sphere whose radius is about 0.4 of its atom's shortest bond.", "A label such as Co1 counts that element's sites, in the structure's order.", "In our tests on five chlorides and bromides, the gap in r²SCAN with a U was up to 1.5 eV too narrow. We have tested no fluoride, whose gap may be several eV too narrow."], "caution": "Some of these results are doubtful; see the notes after them.", "values": {"magnetic_order": "ferrimagnetic", "kind_of_order_is_decided_in_this_method": false, "net_moment_μB_per_formula_unit": 4.0, "magnetisation_T": 0.24, "site_moments_μB": {"Co1": 3.07, "Co2": 3.06, "Co3": -3.05, "O": 0.2, "F1": 0.06, "F2": -0.13, "F3": 0.11, "F4": 0.13, "F5": 0.07, "F6": 0.13, "F7": 0.09, "F9": -0.09, "F11": 0.08}, "list_of_orders": [{"order": "the ground state's order (spins opposed in all of the Co2–Co3 pairs at 3.06 Å, none of the Co1–Co2 pairs at 3.21 Å, all of the Co1–Co3 pairs at 3.56 Å, all at 3.57 Å, none of the Co1–Co2 pairs at 3.66 Å, all of the Co2–Co3 pairs at 3.73 Å and all of the Co1–Co3 pairs at 4.50 Å)", "energy_meV_per_magnetic_atom": -65}, {"order": "spins opposed in all of the Co2–Co3 pairs at 3.06 Å, none of the Co1–Co2 pairs at 3.21 Å, all of the Co1–Co3 pairs at 3.56 Å, all at 3.57 Å, none of the Co1–Co2 pairs at 3.66 Å, all of the Co2–Co3 pairs at 3.73 Å and none of the Co1–Co3 pairs at 4.50 Å", "energy_meV_per_magnetic_atom": -65}, {"order": "spins opposed in none of the Co2–Co3 pairs at 3.06 Å, all of the Co1–Co2 pairs at 3.21 Å, all of the Co1–Co3 pairs at 3.56 Å, all at 3.57 Å, none of the Co1–Co2 pairs at 3.66 Å, all of the Co2–Co3 pairs at 3.73 Å and none of the Co1–Co3 pairs at 4.50 Å", "energy_meV_per_magnetic_atom": -64}, {"order": "parallel spins", "energy_meV_per_magnetic_atom": 0}]}, "structure": {"cell": {"a": 5.585, "b": 5.829, "c": 6.222, "alpha": 99.89, "beta": 100.79, "gamma": 96.98}, "sites": [["Li", "1a", 0, 0, 0], ["Li", "1a", 0.1911, 0.2604, 0.5943], ["Li", "1a", 0.4741, 0.8108, 0.7776], ["Li", "1a", 0.7163, 0.2957, 0.8249], ["Co", "1a", 0.2835, 0.5203, 0.1035], ["Co", "1a", 0.566, 0.0396, 0.3096], ["Co", "1a", 0.8685, 0.6689, 0.4604], ["O", "1a", 0.5608, 0.7133, 0.3127], ["F", "1a", 0.0551, 0.2703, 0.8576], ["F", "1a", 0.1813, 0.6098, 0.5802], ["F", "1a", 0.272, 0.8374, 0.0252], ["F", "1a", 0.3021, 0.2453, 0.2494], ["F", "1a", 0.4574, 0.0644, 0.6012], ["F", "1a", 0.4859, 0.4808, 0.8968], ["F", "1a", 0.6883, 0.0845, 0.0483], ["F", "1a", 0.7433, 0.3468, 0.4766], ["F", "1a", 0.8067, 0.7714, 0.7498], ["F", "1a", 0.9471, 0.9925, 0.422], ["F", "1a", 0.977, 0.5585, 0.1742]], "relaxed_in": "r²SCAN+U (U = 2.3 eV on Co)", "starting_structure": "a calculated one from the Alexandria database"}, "ground_state": {"method": "r²SCAN+U", "program": "dft", "energy_above_hull_meV_per_atom": 78}, "notes_on_the_results": {"notes": ["By their coarse meshes of k-points, the list's energies can be several meV off.", "The magnetic order is undecided, since the lowest states are too close to rank with confidence. One of them has opposed spins and no net moment, and the values are for another. Spins are opposed in all of the Co2–Co3 pairs at 3.07 Å and in none of the Co1–Co2 pairs at 3.17 Å. The pairs that F bridges at over 140° are Co–F–Co at 3.73 Å (146°), all opposed.", "This is the lowest state found from 33 collinear starts. The list's distances and energies, per Co, are from rougher runs with fewer k-points, on the structure relaxed from parallel spins. With the two compared states relaxed and with the full k-points, this state lies 75 meV per Co below parallel spins. The list leaves out further states, from −64 up.", "The electrons with a U may settle in several states, and this is the lowest that a search found in this cell."]}}